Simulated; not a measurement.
{"formula": "Ba5Nd8Mn4O21", "space_group": "I4/m", "property": "lattice thermal conductivity", "of": {"temperature_K": 300}, "method": {"name": "the phonons' Boltzmann equation with three-phonon, four-phonon and isotope scattering but none by spins, and wave-like tunnelling between branches, on forces from r²SCAN+U", "program": "Our DFT code, phono3py 4.13 and FourPhonon 1.3, with our own scripts for the force constants", "known_error": "In our test of r²SCAN near 300 K on 7 crystals with such strongly damped phonons, it was typically a factor of 1.4 from the measured value, and mostly too low. None of those was a metal or a magnet, or held hydrogen."}, "notes": ["The conductivity is a mean over directions, for the perfect lattice as it is at 0 K, whether or not that survives to this temperature.", "The force constants were fitted to the forces in 20 randomly displaced supercells, with Born charges found by perturbation theory in our DFT code with PBEsol+U, on the crystal as relaxed in that, with a U of 3.9 eV on Mn.", "The strongest bonds set the cubic forces' share, which says little of a loosely held atom.", "The carriers' medians are weighted by the heat that each mode carries, and that of the free path needn't be the product of the other two. These medians follow whichever modes still carry the heat, so more scattering can raise them.", "Branches are counted from the lowest at each wavevector.", "The phonons' mesh has 126 wavevectors, and a listed mode's share of the heat is that of all its equivalent wavevectors together. The modes nearest Γ also stand for the longer waves that the mesh misses, so their shares, and those of the lowest frequencies, depend on the mesh. The four-phonon rates are sampled at random, so the lifetime and share of a mode that is scattered mostly that way can be far off.", "Tunnelling between branches is in the conductivity, and is left out of the shares of the heat and of the medians.", "The 4f levels of Nd, which scatter phonons and hold heat in a real crystal, are left out.", "An element's sites are numbered in the order in which the structure lists them.", "The heat capacity and the diffusivity too are the vibrations' alone.", "Wavevectors q are in the reciprocal axes of the conventional cell.", "Our tests of these vibrations against measurement had no crystal with a partly filled 4f shell in the core.", "The remaining notes are on the crystal's structure and ground state.", "Nd is calculated as trivalent, with its 4f electrons held in the core, so their moment and levels are left out. Its PAW file is pslibrary's, regenerated with an added f projector that was set by agreement with VASP.", "In our tests on oxides of divalent Mn or Ni, the gap in r²SCAN with a U was mostly too narrow, by up to 1.8 eV.", "r²SCAN+U can choose the wrong magnetic order, or give one to a crystal that really has none."], "caution": "Some of these results are doubtful; see the notes after them.", "structure": {"cell": {"a": 14.272, "c": 5.908}, "sites": [["Ba", "2a", 0, 0, 0], ["Ba", "8h", 0.1357, 0.469, 0], ["Nd", "8h", 0.1681, 0.7531, 0], ["Nd", "8h", 0.3562, 0.5887, 0], ["Mn", "8h", 0.0405, 0.253, 0], ["O", "2b", 0, 0, 0.5], ["O", "8h", 0.0316, 0.6229, 0], ["O", "16i", 0.0458, 0.8207, 0.2469], ["O", "16i", 0.1469, 0.2608, 0.2448]], "relaxed_in": "r²SCAN+U (U = 1.7 eV on Mn)", "starting_structure": "a measured one from the Crystallography Open Database"}, "values": {"conductivity_W_per_m_K": 1.1, "conductivity_by_axis_W_per_m_K": {"a": 0.92, "b": 0.92, "c": 1.5}, "isotopically_pure_conductivity_W_per_m_K": 1.1, "conductivity_in_100_nm_grains_W_per_m_K": 1.1, "conductivity_by_axis_within_one_100_nm_grain_W_per_m_K": {"a": 0.85, "b": 0.85, "c": 1.5}, "frequency_below_which_heat_is_carried_in_100_nm_grains_cm-1": {"50%": 75, "90%": 342}, "percent_of_heat_by_the_lowest_three_branches_in_100_nm_grains": 38, "lattice_thermal_diffusivity_mm2_per_s": 0.5, "isochoric_heat_capacity_MJ_per_m3_K": 2.26, "heat_carriers": {"median_free_path_nm": 2.1, "median_speed_km_per_s": 2.1, "median_lifetime_ps": 1.2, "percent_of_heat_capacity_that_carries_half_the_heat": 1.3}, "frequency_below_which_heat_is_carried_cm-1": {"50%": 55, "90%": 331}, "percent_of_heat_by_frequency_cm-1": {"0 to 50": 47, "50 to 100": 17, "100 to 150": 10, "150 to 200": 5, "200 to 250": 2, "250 to 300": 4, "300 to 350": 7, "350 to 400": 3, "over 400": 5}, "percent_of_heat_by_branch": {"1": 12, "2": 10, "3": 22, "4": 6, "5": 2, "6": 0, "7 to 114": 47}, "modes_that_carry_the_most_heat": [{"branch": 3, "at": "q = (1/3, 0, 0)", "equivalent_wavevectors": 4, "frequency_cm-1": 22, "speed_km_per_s": 2.7, "lifetime_ps": 23, "percent_of_heat": 12.5}, {"branch": 1, "at": "q = (1/3, 0, 1/7)", "equivalent_wavevectors": 8, "frequency_cm-1": 29, "speed_km_per_s": 2.5, "lifetime_ps": 6.4, "percent_of_heat": 5.1}, {"branch": 4, "at": "q = (1/3, 0, 0)", "equivalent_wavevectors": 4, "frequency_cm-1": 40, "speed_km_per_s": 5.0, "lifetime_ps": 2.3, "percent_of_heat": 4.3}, {"branch": 3, "at": "q = (1/3, 1/3, 0)", "equivalent_wavevectors": 4, "frequency_cm-1": 31, "speed_km_per_s": 2.7, "lifetime_ps": 8.6, "percent_of_heat": 4.0}, {"branch": 2, "at": "q = (0, 0, 1/7)", "equivalent_wavevectors": 2, "frequency_cm-1": 21, "speed_km_per_s": 2.5, "lifetime_ps": 14, "percent_of_heat": 3.5}, {"branch": 1, "at": "q = (0, 0, 1/7)", "equivalent_wavevectors": 2, "frequency_cm-1": 21, "speed_km_per_s": 2.5, "lifetime_ps": 14, "percent_of_heat": 3.5}, {"branch": 3, "at": "q = (0, 0, 1/7)", "equivalent_wavevectors": 2, "frequency_cm-1": 45, "speed_km_per_s": 5.1, "lifetime_ps": 2.5, "percent_of_heat": 2.7}, {"branch": 2, "at": "q = (1/3, 0, 1/7)", "equivalent_wavevectors": 8, "frequency_cm-1": 31, "speed_km_per_s": 2.6, "lifetime_ps": 2.3, "percent_of_heat": 2.2}], "heat_capacity_weighted_anharmonic_linewidth_percent_of_frequency": 7.4, "that_linewidth_without_four_phonon_scattering_percent": 4.8, "cubic_forces_at_classical_thermal_displacements_percent_of_harmonic": 15, "four_phonon_percent_of_heat_carrying_phonons_scattering": 15, "tunnelling_percent_of_conductivity": 53}, "ground_state": {"method": "r²SCAN+U", "program": "our DFT code", "energy_above_hull_meV_per_atom": 0, "magnetic_order_without_4f_moments": "antiferromagnetic"}, "notes_on_the_results": {"notes": ["The forces are those of the antiferromagnetic state that was calculated, at 0 K. Its spins then have less symmetry than the crystal, so the fit averages the force constants over their domains, and misses the harmonic forces by 0.4%. Heat that the spins carry is left out, and so is their scattering of phonons. That scattering would lower the lattice's part, above all where the spins are disordered. In our test at 300 K, MnF₂, MnO and MnTe, and NiO and Fe₂O₃ with a U, came out at 0.7 to 1.4 times their measured conductivities, but Cr₂O₃ at 3.4 times.", "The conductivity would be 16% higher without four-phonon scattering, and 3% lower in the relaxation-time approximation.", "Our own correction for the longest sound waves, which phono3py's mesh samples poorly, gives 8% of the conductivity.", "The grains' walls are taken to scatter every phonon. The conductivity in grains includes 0.59 W/(m K) of tunnelling, which was calculated again with the walls' scattering added to the modes' widths. The values by axis within one grain include tunnelling.", "Tunnelling isn't calculated again for the mean values without four-phonon scattering and with one isotope of each element, but is held at 0.59 W/(m K).", "By the fitted force constants, the lowest optical mode at Γ is 7 cm⁻¹, with 88% of its kinetic energy on O (74% on O3) and 11% on Ba (11% on Ba1); and the lowest mode of the waves that double the cell, at q = (1/2, 1/2, 0), is 18 cm⁻¹, with 79% of its kinetic energy on O (71% on O3) and 10% on Ba. Under 40 cm⁻¹ the fit can be off by tens of cm⁻¹, and can hide a weak instability. A mode can be low because its atoms are heavy, so these shares needn't show which atom is held most loosely. But a separate calculation by frozen waves gave 22 cm⁻¹ for the lowest optical mode at Γ. So at least one of the two calculations is off there, and the conductivity may be too.", "At 300 K its phonons are strongly damped. Heat then also shifts their frequencies, which is left out, and can change the value by a third or more.", "In its harmonic spectrum, by frozen waves, a mode at Γ or on the zone's boundary is too soft, beside the calculation's noise, to be sure of its frequency or that it's real.", "The remaining notes are on the crystal's structure and ground state.", "The lowest calculated mixture of competing phases rests on the fitted energy of Mn, with which that metal's compounds are usually off by 0.1 eV for each of its atoms, and seldom by over 0.3. Alloys and other metal-rich compounds of Mn are left out in r²SCAN+U, and one of them might lower the mixture."]}, "run_times": {"this_property": ["Drawing of randomly displaced supercells: 6 s on 4 vCPUs (AMD EPYC).", "Our DFT code, r²SCAN+U single point, 24 runs (spin-polarised): from 69 s (228 atoms, 1 k-point) to 13 min (380 atoms, 2 k-points) on 16 vCPUs, summing to 1.8 h.", "Our DFT code, PBEsol+U single point, 2 runs (76 atoms, spin-polarised): 92 s (12 k-points) and 6.0 min (36 k-points) on 16 vCPUs (Intel Xeon).", "Our DFT code, PBEsol+U relaxation (76 atoms, 12 k-points, spin-polarised, 9 steps): 11 min on 16 vCPUs (Intel Xeon).", "Our DFT code, PBEsol+U single point with band energies (76 atoms, 36 k-points, bands at 54 k-points, spin-polarised): 19 min on 16 vCPUs (Intel Xeon).", "Our DFT code, PBEsol+U single point with band energies (76 atoms, 36 k-points, bands at 38 k-points, spin-polarised): 7.8 min on 32 vCPUs (Intel Xeon).", "Our DFT code, PBEsol+U DFPT permittivity and Born charges with their ground state (76 atoms, 18 k-points, 32-point k-mesh for the field's response in a reduced basis, spin-polarised): 58 min on 32 vCPUs (Intel Xeon).", "phono3py and FourPhonon, phonon Boltzmann transport with three-phonon scattering and randomly sampled four-phonon processes, after a fit of force constants to given forces (38 atoms, 126 three-phonon q-points): 5.7 min on 16 vCPUs (AMD EPYC).", "Together these used 76 vCPU-hours."]}}